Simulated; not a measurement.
{"formula": "TlHg3Se2", "space_group": "C2/m", "property": "plasma frequency and Fermi velocity", "method": {"name": "r²SCAN+rVV10", "program": "The DFT code and BoltzTraP2 26.3.1", "known_error": "In our tests on 28 metals, its plasma frequencies missed the measured ones by 13% in the median and were mostly too high, most of all in the magnets Fe and FeSn, at 1.7 and 2.6 times the measured."}, "caution": "Some of these results are doubtful; see the notes after them.", "values": {"plasma_frequency_eV": null, "rms_fermi_velocity_1e5_m_per_s": null, "resistivity_times_mean_free_path_1e-16_ohm_m2": null}, "structure": {"cell": {"a": 15.789, "b": 4.167, "c": 10.057, "beta": 93.58}, "sites": [["Tl", "4i", 0.1174, 0, 0.0247], ["Hg", "4i", -0.0041, 0, 0.6309], ["Hg", "4i", 0.3263, 0, 0.5673], ["Hg", "4i", 0.3329, 0, 0.2978], ["Se", "4i", 0.261, 0, 0.8105], ["Se", "4i", 0.4867, 0, 0.1941]], "relaxed_in": "r²SCAN+rVV10", "starting_structure": "a calculated one from the Alexandria database"}, "ground_state": {"method": "r²SCAN+rVV10", "program": "dft", "energy_above_hull_meV_per_atom": 46, "magnetic_order": "none"}, "notes_on_the_results": {"notes": ["BoltzTraP2 interpolated the bands from 481 irreducible k-points. The sums over the Fermi surface are at 300 K, without spin–orbit coupling. The plasma frequency is Drude's, unscreened. All electrons are taken to have one mean free path λ, which isn't calculated. Correlations that make electrons heavier are left out. The figures below failed a check, so they are only a guide, and aren't given as values.", "The plasma frequency is 0.14 eV at 17° from the normal to the ab plane, 0.12 along b and 0.11 at 17° from a, with a root mean square of 0.13. The root-mean-square velocity is 2.60 × 10⁵ m/s. On their own k-mesh, these sums have 0.002 states per eV and atom at the Fermi level.", "The resistivity times λ is 7300 × 10⁻¹⁶ Ω m² at 19° from the normal to the ab plane, 8700 along b and 11000 at 19° from a, with a harmonic mean of 8700. A product of over 999 isn't given as a value, since it is only rough, and the k-mesh's noise can make it far too low.", "With under 0.02 states per eV and atom at the Fermi level the sums are unsure, since the k-meshes may miss or misjudge such small pockets of carriers. The valence and conduction bands overlap by next to nothing, if at all, so the number of carriers depends strongly on the temperature.", "A plasma frequency under 0.2 eV may be mostly the k-mesh's noise.", "The remaining notes are on the crystal's structure and ground state.", "The ground state's bands, in r²SCAN+rVV10, touch or overlap only slightly, and that functional can close a real gap."]}, "run_times": {"this_property": ["r²SCAN+rVV10 single point with band energies, 5 runs (12 atoms, 81 k-points): from 16 s (bands at 69 k-points) to 42 s (bands at 481 k-points) on 16 vCPUs (Intel Xeon), summing to 2.5 min.", "BoltzTraP2, band interpolation and Boltzmann transport, 3 runs (12 atoms, 2 bands): from 2 s (214 irreducible k-points) to 3 s (481 irreducible k-points) on 4 vCPUs (AMD EPYC), summing to 8 s.", "Together these used 40 vCPU-minutes."]}}